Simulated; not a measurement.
{"formula": "K2CdPu3O12", "space_group": "P2/c", "property": "refractive index and optical absorption", "method": {"name": "r²SCAN by independent particles, moved to HSE06's gap, without excitons, local fields, phonons or spin–orbit coupling", "program": "dft", "known_error": "We have no test on magnets, and in our tests on 54 other crystals with direct gaps over 1.2 eV, it missed the refractive index measured below the gap by 3% on average."}, "notes": ["Spin–orbit coupling, which is left out, splits a partly filled f shell, and may change the gap and this spectrum markedly.", "The onsets share the error of HSE06's gap. We have no test on such magnets, and in our tests on four magnetic dioxides of actinides HSE06 missed the measured gap by 0.3 eV on average.", "Coordinates of k are in the reciprocal axes of the conventional cell.", "The remaining notes are on the crystal's structure and ground state.", "A partly filled 5f shell has several states in r²SCAN, and a calculation can end in one that is up to 0.1 eV per atom above the lowest, with another gap and another ranking of the magnetic orders. An order of the 5f electrons can distort a crystal far more here than it really does: in our tests it strained a cubic one by 3.5%.", "r²SCAN puts the filled 5f levels of plutonium too high and the empty ones too low, so the real gap may be much wider than r²SCAN's, as it was by 1.5 to 2 eV in our tests of three dioxides.", "With spin–orbit coupling a gap in r²SCAN is usually too narrow, so it needn't be nearer the real one than the gap without.", "r²SCAN can choose the wrong magnetic order, or give one to a crystal that really has none."], "caution": "Some of these results are doubtful; see the notes after them.", "values": {"refractive_index_at_long_wavelengths": 2.12, "electronic_permittivity": 4.51, "refractive_index_at_589_nm": 2.26, "refractive_index_at_589_nm_by_polarisation": {"at 28° from a": 2.16, "along b": 2.28, "at 56° from c": 2.34}, "birefringence_at_long_wavelengths": 0.093, "birefringence_at_589_nm": 0.184, "abbe_number": null, "onset_of_direct_absorption_at_1_per_μm_eV": 2.69, "onset_above_band_gap_eV": 0.04, "onset_of_direct_absorption_at_10_per_μm_eV": 3.42, "direct_absorption_at_589_nm_per_μm": 0, "efficiency_of_an_ideal_solar_cell_0.5_μm_thick_by_direct_absorption_percent": 8.7}, "structure": {"cell": {"a": 7.297, "b": 7.825, "c": 11.498, "beta": 117.89}, "sites": [["K", "4g", 0.3023, 0.2466, 0.3374], ["Cd", "2e", 0, 0.7767, 0.25], ["Pu", "2a", 0, 0, 0], ["Pu", "2c", 0, 0.5, 0], ["Pu", "2f", 0.5, 0.7409, 0.25], ["O", "4g", 0.0065, 0.2397, 0.0747], ["O", "4g", 0.1439, 0.4305, 0.9117], ["O", "4g", 0.2015, 0.0584, 0.9556], ["O", "4g", 0.2233, 0.0863, 0.6922], ["O", "4g", 0.2566, 0.4679, 0.6686], ["O", "4g", 0.4845, 0.2602, 0.5926]], "relaxed_in": "r²SCAN", "starting_structure": "a calculated one from the Alexandria database"}, "ground_state": {"method": "r²SCAN", "program": "dft", "energy_above_hull_meV_per_atom": 57, "magnetic_order": "ferromagnetic", "kind_of_order_is_decided_in_this_method": false}, "notes_on_the_results": {"notes": ["Every transition is moved up by 1.43 eV, which makes the least direct gap 2.66 eV, as in HSE06. That is also its band gap.", "The transition across r²SCAN's least direct gap, at the zone-boundary point k = (0.5, 0, 0), is weak: its Kane energy 2|p|²/m is 0.02 eV, as a mean over polarisations. Several states lie at each end, and the Kane energy is summed over those at one end. No transition at that point up to 3.0 eV higher has a mean Kane energy of 1 eV.", "Some polarisation reaches 1 per μm at 2.68 eV, and at 3.06 eV all of them do, a spread of 0.38 eV. The first polarisation lies along b and the last at 21° from c, 90° apart.", "Up to 10 eV, the mean ε₂, smoothed by 0.1 eV, has peaks of 4.1 at 3.7 eV and 3.7 at 7.1 eV.", "The mean index rises by 0.1583 from 656 to 486 nm, for an Abbe number of 8.0, which doesn't count, since the crystal absorbs at or near those wavelengths.", "Sunlight (AM1.5G) offers 4.4 mA/cm² above the band gap of 2.66 eV, of which a film 500 nm thick on a mirror, with no reflection at its front, absorbs 4.0. With only the radiative loss of a perfect absorber with that gap, a film's efficiency would be 8.7%. That is as uncertain as the absorption near the edge.", "The shift exceeds the gap that it corrects, so the strength of the absorption near the edge is uncertain. Where that absorption is strong, the index is uncertain too, even at long wavelengths. In a magnet one shift for all transitions is crude, and those within an ion's own shell, which colour many such crystals, are missing. With Pu, spin–orbit coupling could lower the edge by anything from almost nothing to about 1.2 eV, and no value from this spectrum is corrected for that. If p, d or f levels of Pu form a band edge, spin–orbit coupling mixes them, which can brighten a weak or forbidden transition, though not one that parity forbids, and can shrink the spread between polarisations. r²SCAN misplaces the f levels of Pu, so the transitions from or to them are unreliable.", "The remaining notes are on the crystal's structure and ground state.", "The crystal's relaxation began in space group R-3m with 18 atoms in the primitive cell, and didn't keep that symmetry.", "The ground state's moments on plutonium are the spins alone, without the orbital moments that spin–orbit coupling brings. The real moments on plutonium, and their order, may be quite different, or they may vanish.", "The magnetic order is undecided, since an order that lay near or below parallel spins in rougher runs has no final run on this structure.", "The ground state's band edges weren't searched for again with spin–orbit coupling, so its gap with that may be too wide."]}, "run_times": {"this_property": ["HSE06 single point with band energies, 2 runs (36 atoms, 12 k-points, bands at 7 k-points, spin-polarised): 26 to 37 min each on 16 vCPUs (Intel Xeon).", "PBEsol+U single point, 2 runs (36 atoms, 6 k-points, spin-polarised): 65 s to 3.1 min each on 4 vCPUs (Intel Xeon).", "PBEsol+U search for the lowest filling of the orbitals (36 atoms, 6 k-points, spin-polarised, light settings): 5.3 min on 4 vCPUs (Intel Xeon).", "r²SCAN single point with independent-particle optics, 2 runs (36 atoms, 72 k-points, spin-polarised): 9.3 min (1 k-point for the optics, 120 empty bands) and 91 min (191 empty bands, k·p interpolation between the k-points) on 16 vCPUs (Intel Xeon).", "Together these used 44 vCPU-hours."]}}